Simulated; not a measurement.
{"formula": "PbBr2", "space_group": "Pnma", "property": "phonon spectrum", "method": {"name": "harmonic phonons by finite displacements in r²SCAN+rVV10", "program": "The DFT code for the forces and phonopy 4.13 for the interpolation, with our own scripts for the force constants and sums", "known_error": "In our tests of r²SCAN on insulators without moments, the highest optical frequency at Γ, without any longitudinal shift, was typically 1.3% from the measured one (91 crystals) and the entropy at 298 K 1.2% (62), with nine in ten within about 6 and 4%, but one soft polar mode was 30% too low."}, "notes": ["The force constants are from frozen waves at 12 distinct wavevectors, on a superlattice that is at least 16 Å across.", "The LO–TO splitting is from Born charges and ε∞ found by perturbation theory with r²SCAN.", "The optical frequencies at Γ are without the shift of the longitudinal modes.", "The sums over the modes are given whether or not the crystal survives to each temperature, and leave out anharmonicity and thermal expansion.", "An instability between the calculated wavevectors could be missed, as could a weak one to a uniform strain.", "The Debye temperature is that of a Debye spectrum with the same mean frequency, and can lie far from the usual one, which rests on the sound waves.", "The dispersion's lines are in the reciprocal axes of the conventional cell, and run from Γ up to the wave that doubles the primitive cell. A point with * is interpolated, which is least sure for the lowest branches, and can make a real mode imaginary. At ζ = 0 the longitudinal modes have their shift for that direction.", "Wavevectors q are in the reciprocal axes of the conventional cell.", "The vibrations are calculated without spin–orbit coupling, which can shift them with such heavy atoms.", "The remaining notes are on the crystal's structure and ground state.", "Without spin–orbit coupling, the gap in r²SCAN+rVV10 of a halide of Tl or Pb is typically about 10% too narrow.", "With spin–orbit coupling a gap in r²SCAN+rVV10 is usually too narrow, so it needn't be nearer the real one than the gap without."], "values": {"has_imaginary_modes": false, "highest_frequency_cm-1": 151, "optical_frequencies_at_gamma_cm-1": [21, 25, 27, 33, 39, 41, 51, 55, 57, 63, 68, 75, 76, 78, 84, 86, 86, 91, 92, 101, 102, 106, 109, 111, 117, 118, 120, 122, 124, 124, 127, 130, 150], "highest_longitudinal_frequency_at_gamma_cm-1": 151, "frequencies_at_zone_boundary_cm-1": {"q = (0, 0, 1/2)": [13, 13, 20, 20, 30, 30, 33, 33, 51, 51, 62, 62, 63, 63, 64, 64, 80, 80, 91, 91, 96, 96, 105, 105, 111, 111, 113, 113, 122, 122, 123, 123, 126, 126, 151, 151], "q = (1/2, 0, 0)": [20, 20, 27, 27, 28, 28, 34, 34, 51, 51, 52, 52, 66, 66, 70, 70, 91, 91, 93, 93, 100, 100, 104, 104, 107, 107, 110, 110, 126, 126, 126, 126, 133, 133, 139, 139], "q = (1/2, 0, 1/2)": [27, 27, 28, 28, 28, 28, 39, 39, 46, 46, 57, 57, 69, 69, 70, 70, 86, 86, 88, 88, 96, 96, 102, 102, 107, 107, 115, 115, 118, 118, 126, 126, 137, 137, 143, 143], "q = (1/2, 1/2, 0)": [30, 30, 30, 30, 37, 37, 37, 37, 58, 58, 58, 58, 67, 67, 67, 67, 80, 80, 80, 80, 96, 96, 96, 96, 103, 103, 103, 103, 111, 111, 111, 111, 140, 140, 140, 140], "q = (1/2, 1/2, 1/2)": [30, 30, 30, 30, 37, 37, 37, 37, 58, 58, 58, 58, 66, 66, 66, 66, 82, 82, 82, 82, 89, 89, 89, 89, 105, 105, 105, 105, 118, 118, 118, 118, 138, 138, 138, 138], "q = (0, 1/2, 1/2)": [31, 31, 32, 32, 38, 38, 47, 47, 54, 54, 58, 58, 60, 60, 73, 73, 83, 83, 86, 86, 87, 87, 95, 95, 105, 105, 109, 109, 111, 111, 121, 121, 129, 129, 142, 142], "q = (0, 1/2, 0)": [32, 32, 32, 32, 39, 39, 47, 47, 56, 56, 57, 57, 68, 68, 68, 68, 82, 82, 86, 86, 90, 90, 95, 95, 99, 99, 104, 104, 111, 111, 124, 124, 134, 134, 140, 140]}, "dispersion_cm-1": {"(ζ, 0, 0)": {"ζ = 0": [0, 0, 0, 21, 25, 27, 33, 39, 51, 55, 55, 57, 63, 75, 76, 78, 82, 86, 86, 91, 92, 101, 102, 106, 109, 111, 117, 118, 120, 122, 124, 124, 127, 130, 137, 150], "ζ = 1/4*": [9, 18, 23, 26, 26, 27, 31, 35, 47, 49, 55, 56, 67, 72, 73, 75, 84, 88, 91, 92, 95, 100, 101, 108, 108, 111, 112, 112, 125, 125, 125, 126, 127, 132, 136, 147], "ζ = 1/2": [20, 20, 27, 27, 28, 28, 34, 34, 51, 51, 52, 52, 66, 66, 70, 70, 91, 91, 93, 93, 100, 100, 104, 104, 107, 107, 110, 110, 126, 126, 126, 126, 133, 133, 139, 139]}, "(0, ζ, 0)": {"ζ = 0": [0, 0, 0, 21, 25, 27, 33, 39, 41, 55, 57, 63, 68, 75, 76, 78, 84, 86, 86, 91, 92, 101, 102, 106, 109, 110, 111, 118, 120, 122, 124, 124, 127, 130, 144, 150], "ζ = 1/4": [23, 25, 26, 30, 34, 41, 47, 51, 53, 54, 55, 63, 65, 65, 72, 77, 79, 79, 87, 93, 95, 96, 96, 98, 100, 102, 107, 110, 114, 119, 121, 124, 129, 140, 142, 145], "ζ = 1/2": [32, 32, 32, 32, 39, 39, 47, 47, 56, 56, 57, 57, 68, 68, 68, 68, 82, 82, 86, 86, 90, 90, 95, 95, 99, 99, 104, 104, 111, 111, 124, 124, 134, 134, 140, 140]}, "(0, 0, ζ)": {"ζ = 0": [0, 0, 0, 23, 25, 27, 33, 39, 41, 51, 55, 57, 63, 68, 75, 76, 78, 84, 86, 91, 92, 101, 102, 106, 109, 111, 115, 117, 120, 122, 123, 124, 124, 127, 150, 151], "ζ = 1/4*": [6, 12, 19, 20, 24, 28, 32, 39, 43, 55, 56, 60, 60, 66, 71, 73, 77, 84, 89, 91, 92, 100, 105, 105, 108, 110, 115, 115, 122, 122, 123, 124, 125, 126, 150, 151], "ζ = 1/2": [13, 13, 20, 20, 30, 30, 33, 33, 51, 51, 62, 62, 63, 63, 64, 64, 80, 80, 91, 91, 96, 96, 105, 105, 111, 111, 113, 113, 122, 122, 123, 123, 126, 126, 151, 151]}}, "density_of_states": {"bin_width_cm-1": 10, "percent_of_modes": [0, 1, 7, 10, 4, 8, 8, 7, 9, 9, 8, 10, 7, 5, 5, 0]}, "mean_frequency_cm-1": 81, "mean_frequency_by_element_cm-1": {"Pb": 54, "Br": 95}, "debye_temperature_of_the_mean_frequency_K": 156, "widest_gap_cm-1": 0, "zero_point_energy_meV_per_atom": 15.1, "vibrational_free_energy_meV_per_atom": {"50 K": 13, "100 K": 3, "200 K": -33, "298 K": -81, "600 K": -272, "1000 K": -587}, "vibrational_entropy_J_per_K_mol_atoms": {"50 K": 12.3, "100 K": 25.7, "200 K": 41.8, "298 K": 51.6, "600 K": 68.9, "1000 K": 81.6}, "isochoric_heat_capacity_J_per_K_mol_atoms": {"50 K": 16.0, "100 K": 21.9, "200 K": 24.1, "298 K": 24.6, "600 K": 24.8, "1000 K": 24.9}, "isochoric_specific_heat_at_298_K_J_per_g_K": 0.201, "mean_on_site_force_constant_N_per_m": {"Pb": 45, "Br": 47}, "rms_displacement_along_one_axis_at_298_K_Å": {"Pb": 0.163, "Br": 0.143}, "rms_displacement_along_one_axis_at_0_K_Å": {"Pb": 0.045, "Br": 0.051}, "rms_displacement_by_axis_at_298_K_Å": {"Pb": {"a": 0.172, "b": 0.16, "c": 0.156}, "Br": {"a": 0.147, "b": 0.14, "c": 0.143}}}, "measured": ["The measured heat capacity is 26.7 J/(K·mol of atoms), at 298 K (quoted by the CRC Handbook of Chemistry and Physics, 2000).", "The measured standard entropy is 53.83 J/(K·mol of atoms), at 298 K (quoted by the CRC Handbook of Chemistry and Physics, 2000).", "A measured heat capacity is at constant pressure, and so tends to lie above one at constant volume. It also includes any share of the spins and of the conduction electrons.", "A measured entropy includes any share of the spins and of the conduction electrons, and what expansion adds, which a value at a fixed volume leaves out.", "Measured: heat capacity 80.1 J/(mol K) (298 K).", "Measured: heat capacity 80.1 J/(mol K) (298.15 K, evaluated compilation).", "Measured: heat capacity 79.5 J/(mol K) (297 K).", "Measured: standard entropy 161.4 J/(mol K) (C23, 298 K).", "Measured: standard entropy 161.5 J/(mol K) (orthorhombic, 298 K).", "Measured: standard entropy 161.1 J/(mol K) (298 K)."], "structure": {"cell": {"a": 8.005, "b": 4.725, "c": 9.581}, "sites": [["Pb", "4c", 0.2344, 0.25, 0.0896], ["Br", "4c", 0.0172, 0.25, 0.8384], ["Br", "4c", 0.1419, 0.25, 0.4206]], "relaxed_in": "r²SCAN+rVV10", "starting_structure": "a calculated one from the Materials Project"}, "ground_state": {"method": "r²SCAN+rVV10", "program": "dft", "energy_above_hull_meV_per_atom": 0, "magnetic_order": "none"}, "notes_on_the_results": {"notes": ["The zone's boundary is listed only where a wave doubles the cell. The softest mode there has 55% of its kinetic energy on Pb and 45% on Br, and moves the atoms mostly along a.", "The spectrum has no gap wider than 6 cm⁻¹."]}, "run_times": {"this_property": ["r²SCAN+rVV10 single point, 13 runs (12 atoms, 32 k-points): 11 to 33 s each on 4 vCPUs, summing to 3.6 min.", "r²SCAN+rVV10 single point, 58 runs: from 6 s (24 atoms, 16 k-points) to 34 s (48 atoms, 8 k-points) on 16 vCPUs, summing to 16 min.", "r²SCAN DFPT permittivity and Born charges with their ground state (12 atoms, 45 k-points, further k-points of its own for the field's response): 20 s on 16 vCPUs (Intel Xeon).", "phonopy, phonon spectrum and thermal properties from given force constants (12 atoms): 2 s on 4 vCPUs (AMD EPYC).", "phonopy, phonon density of states from given force constants (12 atoms): 1 s on 4 vCPUs (AMD EPYC).", "phonopy, phonon dispersion from given force constants (12 atoms): 2 s on 4 vCPUs (AMD EPYC).", "Together these used 4.7 vCPU-hours."]}}